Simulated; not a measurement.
{"formula": "Y3Sc2Ga3O12", "space_group": "Ia-3d", "property": "spin–orbit splittings at the band edges", "method": {"name": "r²SCAN with spin–orbit coupling", "program": "dft", "known_error": "In our tests on 11 semiconductors with no atom heavier than tellurium, r²SCAN's split-off energies were typically 5% under the measured ones (in Carrier and Wei, arXiv:cond-mat/0403409), while its gaps are usually too narrow, and its spin splittings have had only one test against measurement (Sakano et al., arXiv:1205.3005)."}, "notes": ["The bands, and so the gap, were made self-consistent with spin–orbit coupling, with no atom moved.", "The crystal has an inversion, which with time reversal keeps every level twofold, so no band's spins are split.", "The remaining notes are on the crystal's structure and ground state.", "The gap in r²SCAN is typically 20 to 30% too narrow, by our tests."], "values": {"r²SCAN_gap_without_the_coupling_eV": 4.38, "r²SCAN_gap_with_the_coupling_eV": 4.37, "valence_top_at": "Γ", "conduction_bottom_at": "Γ", "valence_spin_splitting_meV": 0, "valence_spin_splitting_coefficient_α_eV_Å": 0, "conduction_spin_splitting_meV": 0, "conduction_spin_splitting_coefficient_α_eV_Å": 0}, "structure": {"cell": {"a": 12.482}, "sites": [["Y", "24c", 0.125, 0, 0.25], ["Sc", "16a", 0, 0, 0], ["Ga", "24d", 0.375, 0, 0.25], ["O", "96h", 0.0282, 0.0586, 0.6546]], "relaxed_in": "r²SCAN", "starting_structure": "a calculated one from the Materials Project"}, "ground_state": {"method": "r²SCAN", "program": "dft", "energy_above_hull_meV_per_atom": 0, "magnetic_order": "none"}, "notes_on_the_results": {"notes": ["Without the coupling, the valence edge at Γ is a threefold level. With it, the second pair of levels there lies under 1 meV lower than the first, and the third 34 meV lower. The closest fit to one threefold level has a split-off energy of 34 meV. That doesn't count as a value, since without the coupling another level lies only 90 meV beyond it, and may be among those pairs.", "Without the coupling, the conduction edge isn't a threefold level that lies clear of the other bands, so it gets no split-off energy."]}, "run_times": {"this_property": ["r²SCAN+SOC single point with band energies (80 atoms, 3×3×3 k-mesh, with a search for the band edges over many further k-points): 98 s on 16 vCPUs (Intel Xeon)."]}}